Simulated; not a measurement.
{"formula": "Ce4O4I3Cl", "space_group": "P4mm", "property": "a calculation that gave no result", "of": {"calculation": "magnetocrystalline anisotropy", "settings": {"functional": "r2SCAN", "self-consistent": false}}, "method": {"name": "magnetocrystalline anisotropy, for the crystal as relaxed in r²SCAN+rVV10", "program": "dft"}, "notes": ["The remaining notes are on the crystal's structure and ground state.", "r²SCAN leaves the 4f electron of trivalent Ce at the Fermi level, which can make an insulator a metal. A partly filled 4f shell has several states in r²SCAN, and a calculation can end in one that is up to 0.1 eV per atom above the lowest.", "The ground state leaves out spin–orbit coupling, which may narrow or close its gap.", "Beside the open 4f shell of trivalent Ce, Eu or Yb, the gap in r²SCAN+rVV10 usually opens at the 4f levels, and was 4 to 8 times too narrow in our tests on five oxides.", "r²SCAN+rVV10 can choose the wrong magnetic order, or give one to a crystal that really has none."], "caution": "The crystal's structure or ground state is in some doubt; see the notes after the results.", "structure": {"cell": {"a": 4.091, "c": 17.083}, "sites": [["Ce", "1a", 0, 0, 0], ["Ce", "1a", 0, 0, 0.4647], ["Ce", "1b", 0.5, 0.5, 0.1376], ["Ce", "1b", 0.5, 0.5, 0.6029], ["O", "2c", 0.5, 0, 0.0699], ["O", "2c", 0.5, 0, 0.535], ["I", "1a", 0, 0, 0.2472], ["I", "1a", 0, 0, 0.7132], ["I", "1b", 0.5, 0.5, 0.8928], ["Cl", "1b", 0.5, 0.5, 0.3888]], "relaxed_in": "r²SCAN+rVV10", "starting_structure": "a calculated one, made by putting other elements into a structure from the Materials Project or the Crystallography Open Database and relaxing it with the learned potential PET-OMat"}, "ground_state": {"method": "r²SCAN+rVV10", "program": "dft", "energy_above_hull_meV_per_atom": 22, "magnetic_order": "ferrimagnetic"}, "notes_on_the_results": {"notes": ["The anisotropy is not settled, since in r²SCAN the spins don't keep the calculated order.", "The remaining notes are on the crystal's structure and ground state.", "In its magnetic order, a distortion shifts atoms by up to 0.02 Å, which is averaged out in the structure that is given."]}, "run_times": {"this_calculation": ["r²SCAN single point with force-theorem magnetic anisotropy, stopped by an error (24 atoms, 30 k-points, spin-polarised): 31 min on 16 vCPUs (Intel Xeon).", "r²SCAN single point, 2 runs (24 atoms, spin-polarised): 22 min (30 k-points) and 53 min (135 k-points) on 16 vCPUs (Intel Xeon).", "Together these used 28 vCPU-hours."]}}